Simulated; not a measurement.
{"material": "A free film of monoclinic (P2₁/c) HfO2 with (-111) faces, 6 layers of cations thick, at its crystal's own lattice, bare, doped with 1 × (1 Si for Hf) in the cell", "series": ["A free film of a compound in the phase monoclinic (P2₁/c) with (-111) faces, 6 layers of cations thick, at its crystal's own lattice, bare, doped with 1 × (1 Si for the host's cation) in the cell. What changes is the compound.", "A free film of monoclinic (P2₁/c) HfO2 with (-111) faces, 6 layers of cations thick, at its crystal's own lattice, bare, doped with 1 × (a dopant's neutral group) in the cell. What changes is the dopant.", "A free film of monoclinic (P2₁/c) HfO2 with (-111) faces, 6 layers of cations thick, at its crystal's own lattice, with both faces ended alike, doped with 1 × (1 Si for Hf) in the cell. What changes is the ending.", "A free film of monoclinic (P2₁/c) HfO2 with (-111) faces, 6 layers of cations thick, at its crystal's own lattice, bare, doped with 1 × (1 Si for Hf) in the cell. What changes is the cell, in which a larger one dilutes the dopants.", "A free film of HfO2, 6 layers of cations thick, with 4 in each, at its crystal's own lattice, doped with 1 × (1 Si for Hf) in the cell. What changes is the phase and its face."], "method": "Plane-wave PAW DFT in VASP 6.6.1, with static nuclei and a 600 eV cutoff, on a neutral periodic film of Hf23SiO48 with 14 Å of vacuum and a dipole correction. It was cut from the crystal's r²SCAN+rVV10 structure (indexed on a cell of 5.087, 5.183 and 5.249 Å at 90.0°, 99.3° and 90.0°), with a face of 6.693 × 7.262 Å at 63.7°. Energies are on a 1×2 k-mesh that is shifted off Γ. Levels are on a 2×2 one with Γ, which can miss a band's edge, and so are HSE06's energies, as differences from r²SCAN+rVV10's. One-shot HSE06 is HSE06's energy and levels on r²SCAN+rVV10's orbitals, without self-consistency. There is no vibrational energy, substrate or electrode. The cell has 24 cation sites, 4 in each layer, so the dopants aren't dilute. At each depth the learned potential PET-MAD, with an electrostatic term of ours, searched their sites and surroundings, from the undoped film's r²SCAN+rVV10 structure. The dopants stay in the named layers of cations, or for an anion beside them, and anything that only balances their charge may lie about a layer further. The middle is only 2 layers under a face's, so it isn't the bulk. It is both central layers, which dopants may share, so the sign of the vacuum's step there can depend on which the search took. r²SCAN+rVV10 relaxed the lowest few, with every atom free and steps from PET-MAD, and the other functionals' values are single points on the lowest that keeps the phase, or failing that the lowest. For the solution energy the undoped film takes up 1 cation of α-cristobalite and gives off 1 cation of monoclinic HfO2. By our own mark, a doped film keeps its phase if the bonds of the half of its cations that lie furthest from the dopants are, as vectors, within 0.16 Å of the undoped film's on average.", "known_errors": ["r²SCAN+rVV10's segregation energies, against 4 estimated from annealed surfaces (Y in ZrO2 and Al2O3, Ca in MgO and Mg in Al2O3): 143% off on average (our mark is 50%), and 3 are too large in size; 4 of 4 have the right sign. This missed our marks. Their trends across dopants, and the solution energies, are unchecked.", "The crystals' ionisation energies in HSE06, one-shot or self-consistent, against 9 from photoemission on oxides and GaN: 7% off on average (our mark is 10%), and 3 are too large in size; the changes between them are 71% off (mark 50%), and 24 of 27 go the right way. This missed our marks.", "A search with twice the effort, from another seed, found a lower form, by over 0.05 eV a cell, in 3 of 35 of the dopants' depths that keep their phase. The largest gain was 1.05 eV a cell, or 70% of their mean solution energy.", "In PBEsol, Quantum ESPRESSO's energies for each area differ from VASP's by 1.1% on average, in 82 of our bare films.", "On average over the 348 of our bare HfO2 films that had both, one-shot HSE06 differs from self-consistent HSE06 by 0.3% in the energy for each area, +0.05 eV (+0.6%) in the ionisation energy and +0.13 eV (+2.5%) in the gap.", "Another code, our DFT code, with its own PAW files, puts the polar, antipolar and tetragonal crystals' r²SCAN+rVV10 energies over the monoclinic's within 2.1 meV per cation of VASP's, and within 3.5%.", "A dopant's own empty level may be further off. One-shot gaps are wider than self-consistent ones by 10% in TiO2, 32% in CeO2, and within 5% of them in our other compounds that had both.", "A doped film often has several nearly tied forms, and which is lowest can change the vacuum's step by 1 eV, or as much as its whole size."], "thickness_at_the_crystal's_density_nm": 1.88, "segregation_energy_eV_per_Si": {"about": "The film's energy with the dopants there, over that with them in its middle.", "in the top layer": {"r²SCAN+rVV10": -1.114, "r²SCAN": -1.147, "PBEsol": -0.885, "LDA": -0.819, "one-shot HSE06": -1.224, "methods_agree_on_the_sign": "yes"}, "in the second layer": {"r²SCAN+rVV10": -0.103, "r²SCAN": -0.095, "PBEsol": -0.051, "LDA": -0.079, "one-shot HSE06": -0.077, "methods_agree_on_the_sign": "yes"}}, "about_the_edges": "Against the vacuum beside each face. The film's own edges are its last filled and first empty levels, wherever in the film they lie.", "the_undoped_film's_own_edges_eV": {"r²SCAN+rVV10": {"top": {"ionisation_energy": 6.85, "electron_affinity": 2.66}, "bottom": {"ionisation_energy": 6.85, "electron_affinity": 2.66}, "gap": 4.19}, "one-shot HSE06": {"top": {"ionisation_energy": 7.6, "electron_affinity": 2.2}, "bottom": {"ionisation_energy": 7.6, "electron_affinity": 2.19}, "gap": 5.4}}, "about_the_sites": "Coordinations are Hoppe's effective ones, with their weighted bond lengths, and charges are Bader's.", "with_the_dopants": {"in the top layer": {"search": "PET-MAD relaxed 178 starts, of which 0 left the phase, and r²SCAN+rVV10 relaxed 1. Of PET-MAD's starts, 4 came from the forms that like dopants or hosts take.", "r²SCAN+rVV10_change_in_the_bonds_far_from_them_A": 0.01, "that_change_in_each_layer_from_the_top_A": [0.6, 0.12, 0.04, 0.02, 0.01, 0.01], "solution_energy_eV_per_Si": {"r²SCAN+rVV10": 1.028, "r²SCAN": 1.111, "PBEsol": 1.01, "LDA": 0.935, "one-shot HSE06": 1.114, "methods_agree_on_the_sign": "yes"}, "change_from_the_undoped_film_in_the_top's_vacuum_over_the_bottom's_eV": {"r²SCAN+rVV10": 0.76, "r²SCAN": 0.77, "PBEsol": 0.71, "LDA": 0.7}, "the_film's_own_edges_eV": {"r²SCAN+rVV10": {"top": {"ionisation_energy": 7.6, "electron_affinity": 3.4}, "bottom": {"ionisation_energy": 6.85, "electron_affinity": 2.64}, "gap": 4.21}, "one-shot HSE06": {"top": {"ionisation_energy": 8.36, "electron_affinity": 2.93}, "bottom": {"ionisation_energy": 7.6, "electron_affinity": 2.17}, "gap": 5.43}}, "r²SCAN+rVV10_sites": [{"what": "Si", "depth_under_the_top_layer_A": 0.18, "coordination": 4.0, "bond_A": 1.643, "bader_charge_e": 3.19}]}, "in the second layer": {"search": "PET-MAD relaxed 180 starts, of which 0 left the phase, and r²SCAN+rVV10 relaxed 3. Of PET-MAD's starts, 6 came from the forms that like dopants or hosts take. The others ended +0.09 and +0.14 eV from this one.", "r²SCAN+rVV10_change_in_the_bonds_far_from_them_A": 0.04, "that_change_in_each_layer_from_the_top_A": [0.11, 0.29, 0.13, 0.06, 0.03, 0.02], "solution_energy_eV_per_Si": {"r²SCAN+rVV10": 2.039, "r²SCAN": 2.163, "PBEsol": 1.844, "LDA": 1.676, "one-shot HSE06": 2.261, "methods_agree_on_the_sign": "yes"}, "change_from_the_undoped_film_in_the_top's_vacuum_over_the_bottom's_eV": {"r²SCAN+rVV10": -0.1, "r²SCAN": -0.1, "PBEsol": -0.09, "LDA": -0.1}, "the_film's_own_edges_eV": {"r²SCAN+rVV10": {"top": {"ionisation_energy": 6.75, "electron_affinity": 2.51}, "bottom": {"ionisation_energy": 6.85, "electron_affinity": 2.6}, "gap": 4.25}, "one-shot HSE06": {"top": {"ionisation_energy": 7.51, "electron_affinity": 2.04}, "bottom": {"ionisation_energy": 7.6, "electron_affinity": 2.14}, "gap": 5.47}}, "r²SCAN+rVV10_sites": [{"what": "Si", "depth_under_the_top_layer_A": 2.91, "coordination": 4.8, "bond_A": 1.772, "bader_charge_e": 3.19}]}, "in the middle": {"search": "PET-MAD relaxed 205 starts, of which 0 left the phase, and r²SCAN+rVV10 relaxed 3. Of PET-MAD's starts, 7 came from the forms that like dopants or hosts take. The others ended +0.05 and +0.06 eV from this one.", "r²SCAN+rVV10_change_in_the_bonds_far_from_them_A": 0.07, "that_change_in_each_layer_from_the_top_A": [0.07, 0.14, 0.3, 0.14, 0.07, 0.06], "solution_energy_eV_per_Si": {"r²SCAN+rVV10": 2.142, "r²SCAN": 2.258, "PBEsol": 1.895, "LDA": 1.755, "one-shot HSE06": 2.338, "methods_agree_on_the_sign": "yes"}, "change_from_the_undoped_film_in_the_top's_vacuum_over_the_bottom's_eV": {"r²SCAN+rVV10": 0.08, "r²SCAN": 0.08, "PBEsol": 0.07, "LDA": 0.06}, "the_film's_own_edges_eV": {"r²SCAN+rVV10": {"top": {"ionisation_energy": 6.87, "electron_affinity": 2.6}, "bottom": {"ionisation_energy": 6.8, "electron_affinity": 2.52}, "gap": 4.27}, "one-shot HSE06": {"top": {"ionisation_energy": 7.63, "electron_affinity": 2.15}, "bottom": {"ionisation_energy": 7.55, "electron_affinity": 2.07}, "gap": 5.48}}, "r²SCAN+rVV10_sites": [{"what": "Si", "depth_under_the_top_layer_A": 6.1, "coordination": 5.2, "bond_A": 1.809, "bader_charge_e": 3.21}]}}, "r²SCAN+rVV10_structure_with_the_dopants_in_the_top_layer": {"cell_A": [[6.693, 0.0, 0.0], [3.221, 6.509, 0.0], [0.0, 0.0, 32.2]], "fractional_positions": {"O": "0.5037 0.8401 0.7820; 0.2977 0.5162 0.7776; 0.8702 0.0078 0.7622; 0.8591 0.4160 0.7549; 0.1567 0.0882 0.7327; 0.4904 0.1606 0.7213; 0.0295 0.6755 0.7168; 0.4807 0.7281 0.7080; 0.7955 0.2277 0.6878; 0.1517 0.3488 0.6724; 0.7052 0.8736 0.6664; 0.3923 0.5118 0.6494; 0.1238 0.8927 0.6461; 0.8004 0.5364 0.6261; 0.3570 0.0627 0.6201; 0.7297 0.1736 0.6097; 0.0885 0.6062 0.5871; 0.4544 0.7166 0.5761; 0.0155 0.2403 0.5699; 0.6947 0.8881 0.5548; 0.4194 0.2655 0.5445; 0.1011 0.9120 0.5288; 0.6612 0.4343 0.5225; 0.0195 0.5546 0.5108; 0.3987 0.9658 0.4900; 0.7571 0.0857 0.4786; 0.3168 0.6106 0.4723; 0.9981 0.2575 0.4579; 0.7217 0.6332 0.4453; 0.4043 0.2806 0.4315; 0.9635 0.8043 0.4247; 0.3212 0.9277 0.4132; 0.7003 0.3345 0.3923; 0.0632 0.4525 0.3811; 0.6193 0.9810 0.3744; 0.3042 0.6249 0.3611; 0.0256 0.0036 0.3476; 0.7120 0.6500 0.3338; 0.2665 0.1757 0.3266; 0.6252 0.2873 0.3149; 0.0145 0.6988 0.2954; 0.3669 0.8284 0.2847; 0.9211 0.3543 0.2783; 0.5974 0.9981 0.2545; 0.3299 0.3608 0.2462; 0.0300 0.0269 0.2352; 0.5637 0.5404 0.2316; 0.9425 0.6708 0.2180", "Hf": "0.2707 0.7838 0.7562; 0.1779 0.3763 0.7399; 0.6848 0.8597 0.7355; 0.5133 0.2047 0.6577; 0.0346 0.6554 0.6498; 0.4766 0.7498 0.6448; 0.0035 0.2006 0.6359; 0.8157 0.5776 0.5600; 0.3424 0.0234 0.5518; 0.7743 0.1275 0.5469; 0.2976 0.5762 0.5387; 0.1194 0.9465 0.4622; 0.6441 0.3934 0.4546; 0.0764 0.4971 0.4491; 0.6012 0.9443 0.4408; 0.4221 0.3150 0.3654; 0.9476 0.7637 0.3568; 0.3847 0.8608 0.3507; 0.9025 0.3174 0.3435; 0.2448 0.1329 0.2630; 0.7349 0.6825 0.2624; 0.6841 0.2417 0.2540; 0.1980 0.6851 0.2456", "Si": "0.8843 0.1970 0.7364"}}, "run_times": ["a crystal's r²SCAN+rVV10 relaxation in VASP, with steps from PET-MAD (12 atoms): 473 s on 16 vCPUs (AMD EPYC).", "a search of the faces with the learned potential PET-MAD, 2 runs (72 atoms): 205 to 261 s each on 16 vCPUs (AMD EPYC).", "a film's r²SCAN+rVV10 relaxation in VASP, with steps from PET-MAD, 8 runs (72 atoms): 619 to 1,277 s each on 16 vCPUs (AMD EPYC, Intel Xeon).", "a search of the dopants' sites with the learned potential PET-MAD, 6 runs (72 atoms): 118 to 300 s each on 32 vCPUs (AMD EPYC, Intel Xeon).", "a search of the dopants' sites with the learned potential PET-MAD, 5 runs (72 atoms): 49 to 97 s each on 8 vCPUs (AMD EPYC, Intel Xeon).", "a film's single points in VASP, in r²SCAN+rVV10, r²SCAN, PBEsol and the LDA, with Bader's charges by critic2, 4 runs (72 atoms): 1,076 to 1,987 s each on 16 vCPUs (AMD EPYC, Intel Xeon).", "a film's one-shot HSE06 single point in VASP, after one in r²SCAN+rVV10, 4 runs (72 atoms): 1,066 to 1,457 s each on 32 vCPUs (AMD EPYC, Intel Xeon).", "a crystal's single points in VASP, in r²SCAN+rVV10, r²SCAN, PBEsol and the LDA, with Bader's charges by critic2, 2 runs (12 atoms): 203 to 213 s each on 8 vCPUs (AMD EPYC).", "a crystal's one-shot HSE06 single point in VASP, after one in r²SCAN+rVV10, 3 runs (12 atoms): 104 to 283 s each on 8 vCPUs (AMD EPYC).", "a crystal's r²SCAN+rVV10 relaxation in VASP, with steps from PET-MAD (12 atoms): 447 s on 8 vCPUs (AMD EPYC).", "a crystal's single points in VASP, in r²SCAN+rVV10, r²SCAN, PBEsol and the LDA, with Bader's charges by critic2 (12 atoms): 176 s on 16 vCPUs (AMD EPYC)."]}